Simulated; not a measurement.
{"formula": "CaCu3Ir4O12", "space_group": "Im-3", "property": "magnetic moments under pressure", "method": {"name": "r²SCAN, from cells of slightly less and more volume with the shape and atoms relaxed, at 0 K", "program": "dft", "known_error": "In our tests of r²SCAN on three strongly magnetic metals, the net moment's fall with pressure was within 12% of the measured one in two of them, but three times too small in YFe₂, and in 29 crystals whose d ln m/d ln V was 1 or more, another meta-GGA found no magnetic order in half, and typically differed by a factor of two in the rest."}, "notes": ["The values leave out spin–orbit coupling.", "The remaining notes are on the crystal's structure and ground state.", "r²SCAN binds monovalent Cu in oxides too weakly against divalent Cu and the metal, by about 0.1 eV for each Cu atom in our test against measurement. So it makes Cu₂O unstable against CuO and Cu, though the real one is stable.", "Without a U, r²SCAN can turn an insulating oxide or halide with moments into a metal.", "The magnetic orders were compared without spin–orbit coupling, which is strong on Ir, and can change which is lowest.", "r²SCAN can give a metal moments that are too large, or that the real one lacks, and can choose the wrong order."], "caution": "The crystal's structure or ground state is in some doubt; see the notes after the results.", "structure": {"cell": {"a": 7.458}, "sites": [["Ca", "2a", 0, 0, 0], ["Cu", "6b", 0, 0.5, 0.5], ["Ir", "8c", 0.25, 0.25, 0.25], ["O", "24g", 0, 0.1701, 0.3072]], "relaxed_in": "r²SCAN", "starting_structure": "a calculated one from the Materials Project"}, "values": {"log_moment_slope_with_log_volume": 1.83, "hydrostatic_bulk_modulus_GPa": 242}, "ground_state": {"method": "r²SCAN", "program": "dft", "energy_above_hull_meV_per_atom": 61, "magnetic_order": "ferrimagnetic", "kind_of_order_is_decided_in_this_method": false}, "notes_on_the_results": {"notes": ["With 2% less and more volume (steps of 0.02 in ln V), and the shape and atoms relaxed, in the same magnetic order, the pressure changes by +5.09 and −4.60 GPa, which is a bulk modulus of 242 GPa.", "The integral of the spin density's size, which is 0.21 μB per atom, changes by −3.28% when squeezed and by +4.03% when stretched, so d ln m/d ln V is 1.83. The net moment changes by −0.010 and +0.019 μB per formula unit.", "The remaining notes are on the crystal's structure and ground state.", "The magnetic order is undecided, since the lowest states are too close to rank with confidence.", "Spin–orbit coupling takes the ground state's density of states at the Fermi level from 0.34 to 0.48 per eV per atom."]}, "run_times": {"this_property": ["r²SCAN relaxation in a fixed cell, 3 runs (20 atoms, 8×8×8 k-mesh, spin-polarised): from 20 s (3 steps) to 25 s (4 steps) on 16 vCPUs (AMD EPYC), summing to 65 s."]}}